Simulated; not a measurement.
{"formula": "ScTi2VO6", "space_group": "P1", "property": "refractive index and optical absorption", "method": {"name": "r²SCAN+U by independent particles, moved to HSE06's gap, without excitons, local fields, phonons or spin–orbit coupling", "program": "dft", "known_error": "We have no test on magnets, and in our tests on 54 other crystals with direct gaps over 1.2 eV, it missed the refractive index measured below the gap by 3% on average."}, "notes": ["In a magnet one shift for all transitions is crude, and those within an ion's own shell, which colour many such crystals, are missing.", "HSE06 can hold up moments and open a false gap in a compound that is really a metal, as many with one d electron or a mixed valence are.", "The onsets share the error of HSE06's gap. In our tests on seven magnetic oxides of Ti or V, HSE06's gap was 0.9 to 2.2 eV wider than the measured one.", "The remaining notes are on the crystal's structure and ground state.", "In our tests on oxides, the gap in r²SCAN with a U missed measured ones by 0.5 eV on average, and was about as often too wide as too narrow.", "r²SCAN+U can choose the wrong magnetic order, or give one to a crystal that really has none.", "With a U, an order of the d orbitals can distort a crystal far more than it really does."], "caution": "The crystal's structure or ground state is in some doubt; see the notes after the results.", "values": {"refractive_index_at_long_wavelengths": 2.5, "electronic_permittivity": 6.25, "refractive_index_at_589_nm": 3.22, "refractive_index_at_589_nm_by_polarisation": {"at 34° from a": 3.06, "at 40° from b": 3.28, "at 26° from c": 3.32}, "birefringence_at_long_wavelengths": 0.111, "birefringence_at_589_nm": 0.259, "abbe_number": null, "onset_of_direct_absorption_at_1_per_μm_eV": 1.85, "onset_above_band_gap_eV": 0.14, "onset_of_direct_absorption_at_10_per_μm_eV": 1.97, "direct_absorption_at_589_nm_per_μm": 23, "efficiency_of_an_ideal_solar_cell_0.5_μm_thick_by_direct_absorption_percent": 23.6}, "structure": {"cell": {"a": 5.166, "b": 5.179, "c": 5.53, "alpha": 90.71, "beta": 117.22, "gamma": 119.69}, "sites": [["Sc", "1a", 0, 0, 0], ["Ti", "1a", 0.5776, 0.2913, 0.8607], ["Ti", "1a", 0.5817, 0.7907, 0.3739], ["V", "1a", 0.9848, 0.4976, 0.4704], ["O", "1a", 0.0794, 0.6809, 0.1611], ["O", "1a", 0.1118, 0.9306, 0.6773], ["O", "1a", 0.4867, 0.413, 0.1723], ["O", "1a", 0.4943, 0.5755, 0.6814], ["O", "1a", 0.7537, 0.1814, 0.6718], ["O", "1a", 0.7617, 0.0898, 0.164]], "relaxed_in": "r²SCAN+U (U = 1.4 eV on Ti and 1 eV on V)", "starting_structure": "a calculated one from the Alexandria database"}, "ground_state": {"method": "r²SCAN+U", "program": "dft", "energy_above_hull_meV_per_atom": 26, "magnetic_order": "antiferromagnetic"}, "notes_on_the_results": {"notes": ["Every transition is moved up by 0.75 eV, which makes the least direct gap 1.85 eV, as in HSE06. The band gap in HSE06 is 1.71 eV, and without phonons nothing is absorbed between the two.", "The transition across r²SCAN+U's least direct gap is weak: its Kane energy 2|p|²/m is 0.02 eV, as a mean over polarisations. No transition at that point up to 3.0 eV higher has a mean Kane energy of 1 eV.", "The polarisations' onsets lie close together: their spread, from where one reaches 1 per μm to where all do, is 0.04 eV.", "Up to 9 eV, the mean ε₂, smoothed, has peaks of 8.3 at 2.3 eV, 1.6 at 4.1 eV and 4.4 at 6.1 eV.", "Light of 589 nm lies above the direct gap, so the index there is the real part of a complex one, which we haven't tested and which can change fast with the wavelength. The mean index doesn't rise from 656 nm to 486, where it is 3.36 and 1.72, so it has no Abbe number.", "Sunlight (AM1.5G) offers 22.2 mA/cm² above the band gap of 1.71 eV, of which a film 500 nm thick on a mirror, with no reflection at its front, absorbs 18.2 by direct transitions. With only the radiative loss of a perfect absorber with that gap, a film's efficiency would be 23.6%.", "The remaining notes are on the crystal's structure and ground state.", "The crystal's relaxation began in space group R3 with 10 atoms in the primitive cell, and didn't keep that symmetry."]}, "run_times": {"this_property": ["HSE06 single point with band energies (20 atoms, 32 k-points, bands at 4 k-points, spin-polarised): 2.5 min on 16 vCPUs (AMD EPYC).", "r²SCAN+U single point with independent-particle optics, 2 runs (20 atoms, 192 k-points, spin-polarised): 2.9 min (1 k-point for the optics, 65 empty bands) and 1.7 h (92 empty bands) on 16 vCPUs (AMD EPYC).", "Together these used 29 vCPU-hours."]}}